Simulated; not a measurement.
{"material": "amorphous Be₀.₈Si₀.₂O₁.₂ on Si", "family": "amorphous insulators on silicon, germanium and other cubic channels", "design": {"channel": "Si", "host": "Be", "guest": "Si", "share": 0.2, "nitrogen": 0}, "what": "one periodic stack of amorphous Be₀.₈Si₀.₂O₁.₂ and Si(001), with two interfaces", "formula": "Be56O100Si102", "method": "A stack is periodic, with two abrupt interfaces on Si(001), and has no native oxide, interlayer, hydrogen or fixed charge. The insulator has just enough extra anions to take the electrons of the faces' cut bonds. The insulator was melted and quenched between the faces by the learned potential PET-MAD, with every mass set to 25 u, under restraints that keep the channel whole, its back bonds free of anions, the anions apart and the film unpolarised. Then r²SCAN relaxed it for up to about eight steps at one k-point, with the channel's inner planes held, and lined up the two sides by the potentials at their atoms. The insulator's edges are medians over 6 cells of the glass alone, which PET-MAD quenched and r²SCAN relaxed. They are from PBE0 with 1/ε∞ of exact exchange, in one snapshot of PET-MAD's zero-point and 300 K vibrations. The channel's edges are HSE06's at r²SCAN's lattice, with the valence edge raised as spin–orbit coupling raises r²SCAN's. The code is our DFT code, but for the channel's lattice and spin–orbit shift and the glass's ε∞, which are VASP's.", "check_against_measurements": {"summary": "This method failed its check, against internal photoemission from one group on 12 channels and photoemission from seven groups on silicon. Between channels, a change in the insulator's conduction edge over the channel's valence edge was 0.68 eV off (root mean square), where 0.5 was allowed and predicting no change gives 0.70. A change of insulator was 0.69 eV off for electrons, against 0.64, and 0.87 for holes, against 0.92. Without silica, both were about twice as far off as predicting no change. Against internal photoemission, the conduction edges of insulators other than silica lay 0.5 eV too low on silicon, on average, and 0.5 eV too high on germanium. Barriers for holes were 0.7 eV too high on average, and Al₂O₃'s and HfO₂'s on silicon 0.9 to 2.3 eV too high. Nine of the alloy channels weren't compared, SiGe among them. The channel's gap, which the barrier for electrons subtracts, is unchecked, as are the density, the permittivity and the bonds.", "properties": {}}, "caveats": ["The potential feels no long-range field, and it sets where the ions near the interface end up, and so the interface's dipole. Melting eight pairs again in r²SCAN moved their mean barriers by up to 0.7 eV, and the standard errors leave that out.", "A stack has a gap if r²SCAN gives it over 0.3 eV at its one k-point. The others are averaged in, and the mean is unsound if they are the majority.", "By our own rule, a cell is partly crystallised if its cations' strongest Bragg peak is over half a perfect crystal's. Glassy ones have 0.15 to 0.4 of it, and some lie between.", "The hybrid's gaps of these glasses can miss those of real films by about 2 eV either way. Silica's is 9.9 eV against a measured 8.9 (Afanas'ev and Stesmans, 2000)."], "this_stack": {"electron_barrier_ev": 2.582, "hole_barrier_ev": 4.656, "r2scan_gap_at_one_k_point_ev": 0.014}, "mean_of_all_stacks": {"electron_barrier_ev": 2.344, "hole_barrier_ev": 4.894, "percent_with_a_gap": 80.0}, "partly_crystallised": false, "strongest_bragg_peak_of_the_cations": 0.194, "mean_atom_of_the_channel_faces": {"bonds_to_insulator_anions": 1.938, "bonds_to_insulator_cations": 0.0, "bonds_along_the_face": 0.125, "share_with_under_four_bonds": 0.0}, "largest_force_left_ev_angstrom": 0.251, "quench_ps": 14.7, "structure_from_learned_potential": {"lattice_angstrom": [[10.88, 0.0, 0.0], [0.0, 10.88, 0.0], [0.0, 0.0, 30.888]], "sites_fractional": [["Si", 0.0078, 0.0361, 0.4489], ["Si", 0.2292, 0.2307, 0.449], ["Si", 0.0212, 0.5195, 0.4428], ["Si", 0.2203, 0.7312, 0.44], ["Si", 0.5308, 0.0189, 0.4456], ["Si", 0.7267, 0.2368, 0.4403], ["Si", 0.5181, 0.5207, 0.4359], ["Si", 0.7336, 0.7149, 0.4417], ["Si", 0.1297, 0.3734, 0.4002], ["Si", 0.3732, 0.1212, 0.4032], ["Si", 0.1116, 0.8819, 0.4014], ["Si", 0.3718, 0.6318, 0.3961], ["Si", 0.624, 0.376, 0.3943], ["Si", 0.8748, 0.1317, 0.3983], ["Si", 0.6316, 0.873, 0.4003], ["Si", 0.8783, 0.6195, 0.3964], ["Si", 0.0019, 0.2541, 0.3538], ["Si", 0.2485, 0.9985, 0.3559], ["Si", 0.9974, 0.7535, 0.3536], ["Si", 0.2509, 0.4985, 0.3534], ["Si", 0.4942, 0.246, 0.3541], ["Si", 0.7531, 0.9996, 0.3542], ["Si", 0.5013, 0.7556, 0.3534], ["Si", 0.7526, 0.4983, 0.3516], ["Si", 0.125, 0.125, 0.3082], ["Si", 0.375, 0.375, 0.3082], ["Si", 0.125, 0.625, 0.3082], ["Si", 0.375, 0.875, 0.3082], ["Si", 0.625, 0.125, 0.3082], ["Si", 0.875, 0.375, 0.3082], ["Si", 0.625, 0.625, 0.3082], ["Si", 0.875, 0.875, 0.3082], ["Si", 0.0, 0.0, 0.2642], ["Si", 0.25, 0.25, 0.2642], ["Si", 0.0, 0.5, 0.2642], ["Si", 0.25, 0.75, 0.2642], ["Si", 0.5, 0.0, 0.2642], ["Si", 0.75, 0.25, 0.2642], ["Si", 0.5, 0.5, 0.2642], ["Si", 0.75, 0.75, 0.2642], ["Si", 0.125, 0.375, 0.2201], ["Si", 0.375, 0.125, 0.2201], ["Si", 0.125, 0.875, 0.2201], ["Si", 0.375, 0.625, 0.2201], ["Si", 0.625, 0.375, 0.2201], ["Si", 0.875, 0.125, 0.2201], ["Si", 0.625, 0.875, 0.2201], ["Si", 0.875, 0.625, 0.2201], ["Si", 0.0, 0.25, 0.1761], ["Si", 0.25, 0.0, 0.1761], ["Si", 0.0, 0.75, 0.1761], ["Si", 0.25, 0.5, 0.1761], ["Si", 0.5, 0.25, 0.1761], ["Si", 0.75, 0.0, 0.1761], ["Si", 0.5, 0.75, 0.1761], ["Si", 0.75, 0.5, 0.1761], ["Si", 0.125, 0.125, 0.1321], ["Si", 0.375, 0.375, 0.1321], ["Si", 0.125, 0.625, 0.1321], ["Si", 0.375, 0.875, 0.1321], ["Si", 0.625, 0.125, 0.1321], ["Si", 0.875, 0.375, 0.1321], ["Si", 0.625, 0.625, 0.1321], ["Si", 0.875, 0.875, 0.1321], ["Si", 0.9998, 0.0027, 0.0888], ["Si", 0.2486, 0.2524, 0.0873], ["Si", 0.0028, 0.4997, 0.0886], ["Si", 0.2542, 0.7478, 0.0858], ["Si", 0.5046, 0.9951, 0.0866], ["Si", 0.7509, 0.2447, 0.0866], ["Si", 0.5041, 0.4959, 0.0884], ["Si", 0.7457, 0.7512, 0.0914], ["Si", 0.1209, 0.3773, 0.0417], ["Si", 0.3746, 0.1208, 0.0454], ["Si", 0.1265, 0.8817, 0.0451], ["Si", 0.3842, 0.6174, 0.0428], ["Si", 0.6268, 0.3721, 0.0433], ["Si", 0.8774, 0.1195, 0.0413], ["Si", 0.6375, 0.8696, 0.0427], ["Si", 0.868, 0.6262, 0.0506], ["Si", 0.9927, 0.2553, 0.9959], ["Si", 0.2138, 0.0407, 0.0015], ["Si", 0.9668, 0.7763, 0.0106], ["Si", 0.2737, 0.4755, 0.9991], ["Si", 0.4805, 0.2616, 0.0012], ["Si", 0.8056, 0.9455, 1.0], ["Si", 0.5065, 0.7475, 0.9993], ["Si", 0.781, 0.4781, 0.0035], ["O", 0.3587, 0.3403, 0.8916], ["Be", 0.6119, 0.5678, 0.9338], ["Si", 0.7608, 0.5293, 0.7827], ["O", 0.8233, 0.3729, 0.5565], ["O", 0.4579, 0.4489, 0.4746], ["Be", 0.2646, 0.1793, 0.7774], ["Si", 0.1753, 0.64, 0.6011], ["Be", 0.8661, 0.3935, 0.5082], ["Be", 0.2767, 0.4162, 0.7894], ["Be", 0.9339, 0.357, 0.7454], ["Be", 0.9899, 0.7389, 0.866], ["Be", 0.1158, 0.0372, 0.5712], ["O", 0.4045, 0.1365, 0.7789], ["Be", 0.2469, 0.8258, 0.6625], ["Be", 0.9078, 0.9479, 0.8311], ["O", 0.1302, 0.8555, 0.7459], ["O", 0.3849, 0.8387, 0.5565], ["O", 0.1238, 0.6245, 0.4561], ["O", 0.9379, 0.8641, 0.6696], ["Be", 0.0806, 0.5693, 0.7116], ["O", 0.0005, 0.7946, 0.8204], ["Be", 0.561, 0.3879, 0.5657], ["Be", 0.8083, 0.3547, 0.6679], ["O", 0.3697, 0.9331, 0.7382], ["O", 0.9601, 0.4667, 0.4859], ["Si", 0.1563, 0.2634, 0.6161], ["O", 0.2464, 0.9678, 0.6749], ["Be", 0.0219, 0.7574, 0.6592], ["O", 0.8285, 0.8749, 0.5572], ["Be", 0.4819, 0.2336, 0.6554], ["Be", 0.684, 0.2285, 0.6403], ["O", 0.9742, 0.0601, 0.5773], ["O", 0.9907, 0.6308, 0.6781], ["O", 0.5693, 0.7089, 0.9511], ["O", 0.2695, 0.3206, 0.7491], ["O", 0.6834, 0.5482, 0.7383], ["O", 0.8336, 0.4037, 0.8865], ["Be", 0.8464, 0.8197, 0.7035], ["O", 0.1659, 0.9348, 0.5454], ["O", 0.9264, 0.6363, 0.8953], ["Si", 0.023, 0.105, 0.7667], ["O", 0.6696, 0.566, 0.883], ["O", 0.4249, 0.4278, 0.5532], ["O", 0.6121, 0.0582, 0.8642], ["O", 0.531, 0.6735, 0.8168], ["O", 0.1944, 0.1188, 0.6063], ["O", 0.0522, 0.421, 0.7194], ["Be", 0.514, 0.3215, 0.9157], ["Be", 0.6184, 0.1267, 0.5685], ["Si", 0.3507, 0.4306, 0.5981], ["Be", 0.1575, 0.0565, 0.6512], ["O", 0.064, 0.5485, 0.6049], ["Be", 0.3863, 0.9183, 0.9527], ["Be", 0.5381, 0.7844, 0.7831], ["Be", 0.3555, 0.5941, 0.6743], ["Be", 0.6936, 0.4134, 0.8634], ["O", 0.365, 0.3576, 0.9999], ["O", 0.7915, 0.6317, 0.5668], ["O", 0.5116, 0.9371, 0.669], ["Si", 0.3644, 0.4823, 0.9097], ["Be", 0.8879, 0.3437, 0.6008], ["O", 0.6109, 0.3062, 0.8789], ["Be", 0.2173, 0.9589, 0.733], ["O", 0.0148, 0.2577, 0.8596], ["Be", 0.8206, 0.0226, 0.9084], ["O", 0.8537, 0.4567, 0.6334], ["O", 0.5601, 0.3103, 0.7498], ["Be", 0.5768, 0.8187, 0.9147], ["O", 0.3634, 0.1035, 0.8815], ["Si", 0.1939, 0.3785, 0.7077], ["O", 0.0233, 0.0868, 0.6602], ["O", 0.8203, 0.2271, 0.6337], ["Be", 0.2529, 0.0525, 0.9068], ["O", 0.9237, 0.0325, 0.7361], ["Be", 0.4865, 0.0339, 0.8864], ["O", 0.3332, 0.737, 0.6842], ["Be", 0.672, 0.3436, 0.7203], ["O", 0.7809, 0.9524, 0.8058], ["Be", 0.9573, 0.9955, 0.688], ["Be", 0.7577, 0.5064, 0.5873], ["O", 0.7465, 0.5315, 0.9552], ["O", 0.5543, 0.9923, 0.5764], ["O", 0.3081, 0.5683, 0.6173], ["O", 0.0745, 0.631, 0.7598], ["O", 0.3938, 0.8409, 0.9922], ["O", 0.1196, 0.1309, 0.4623], ["Si", 0.0291, 0.7726, 0.7694], ["Be", 0.6713, 0.1793, 0.8777], ["O", 0.767, 0.9783, 0.9513], ["O", 0.2115, 0.2141, 0.8261], ["O", 0.11, 0.1427, 0.9927], ["O", 0.412, 0.459, 0.8003], ["Si", 0.8714, 0.0107, 0.5424], ["Be", 0.4582, 0.2132, 0.7402], ["O", 0.0145, 0.2776, 0.6063], ["O", 0.6127, 0.781, 0.5396], ["O", 0.9071, 0.9445, 0.8815], ["Be", 0.0405, 0.5142, 0.7855], ["O", 0.1977, 0.6925, 0.5536], ["O", 0.2741, 0.0052, 0.9539], ["Si", 0.9106, 0.2768, 0.8963], ["O", 0.6017, 0.2606, 0.5513], ["Si", 0.5148, 0.8904, 0.5395], ["Be", 0.0197, 0.6963, 0.928], ["Be", 0.3175, 0.2272, 0.8632], ["Be", 0.9643, 0.5446, 0.6388], ["O", 0.7664, 0.6552, 0.8122], ["O", 0.4815, 0.9207, 0.9173], ["O", 0.5361, 0.7555, 0.732], ["Be", 0.652, 0.96, 0.829], ["O", 0.2402, 0.5188, 0.698], ["O", 0.5222, 0.225, 0.9535], ["O", 0.2847, 0.2866, 0.4928], ["O", 0.2744, 0.7988, 0.483], ["Be", 0.0896, 0.3082, 0.8182], ["O", 0.0809, 0.7959, 0.9007], ["Be", 0.0885, 0.1267, 0.8506], ["O", 0.9307, 0.0084, 0.4938], ["Be", 0.9466, 0.1501, 0.6216], ["Be", 0.8267, 0.54, 0.9072], ["O", 0.7801, 0.2933, 0.4859], ["O", 0.1491, 0.7625, 0.6332], ["Be", 0.6012, 0.8734, 0.7018], ["O", 0.1943, 0.2843, 0.667], ["Be", 0.7386, 0.2564, 0.5349], ["O", 0.4316, 0.361, 0.6352], ["Be", 0.5469, 0.0079, 0.6269], ["O", 0.0256, 0.6837, 0.9757], ["O", 0.7589, 0.1092, 0.5482], ["O", 0.8161, 0.3345, 0.718], ["O", 0.4292, 0.1588, 0.694], ["O", 0.7986, 0.7468, 0.4878], ["Si", 0.6584, 0.6784, 0.8474], ["O", 0.0124, 0.0463, 0.8149], ["O", 0.1428, 0.4409, 0.8078], ["O", 0.5374, 0.9174, 0.7985], ["O", 0.0041, 0.252, 0.7738], ["Be", 0.3804, 0.3809, 0.5056], ["O", 0.1254, 0.045, 0.8894], ["O", 0.6706, 0.4359, 0.8112], ["Be", 0.5409, 0.3975, 0.7881], ["Si", 0.7603, 0.7501, 0.5391], ["O", 0.6553, 0.8059, 0.8729], ["Si", 0.2508, 0.8211, 0.534], ["O", 0.2289, 0.3565, 0.5862], ["O", 0.6231, 0.6177, 0.4535], ["O", 0.6424, 0.339, 0.6697], ["O", 0.8926, 0.794, 0.749], ["O", 0.8074, 0.1654, 0.8945], ["O", 0.5003, 0.9611, 0.4936], ["O", 0.7303, 0.8976, 0.7134], ["O", 0.622, 0.4708, 0.5999], ["O", 0.8838, 0.3725, 0.0025], ["Be", 0.5748, 0.6128, 0.7153], ["Be", 0.4401, 0.0006, 0.777], ["Be", 0.4268, 0.5733, 0.8299], ["O", 0.6291, 0.1299, 0.456], ["Be", 0.3963, 0.0161, 0.6913], ["Be", 0.4062, 0.8055, 0.7169], ["O", 0.2616, 0.512, 0.9476], ["O", 0.9798, 0.2655, 0.9424], ["O", 0.3674, 0.5858, 0.8733], ["O", 0.5016, 0.4702, 0.9332], ["Be", 0.0454, 0.9295, 0.8938], ["O", 0.1688, 0.0895, 0.7511], ["Be", 0.8132, 0.9286, 0.7574], ["O", 0.5002, 0.5557, 0.6789], ["O", 0.9, 0.4737, 0.781], ["O", 0.5777, 0.1476, 0.6279], ["Be", 0.5594, 0.4511, 0.6466]]}, "structure_after_r2scan": {"lattice_angstrom": [[10.88, 0.0, 0.0], [0.0, 10.88, 0.0], [0.0, 0.0, 30.888]], "sites_fractional": [["Si", 0.0105, 0.0332, 0.4448], ["Si", 0.2292, 0.2293, 0.4459], ["Si", 0.024, 0.5203, 0.4411], ["Si", 0.2233, 0.7319, 0.4377], ["Si", 0.5324, 0.0192, 0.4438], ["Si", 0.7279, 0.2371, 0.4366], ["Si", 0.5184, 0.5176, 0.4342], ["Si", 0.7332, 0.7127, 0.4398], ["Si", 0.1303, 0.3734, 0.3986], ["Si", 0.374, 0.1195, 0.4018], ["Si", 0.1133, 0.8809, 0.3994], ["Si", 0.3728, 0.6308, 0.395], ["Si", 0.624, 0.3758, 0.3919], ["Si", 0.876, 0.1304, 0.396], ["Si", 0.632, 0.8721, 0.3994], ["Si", 0.8794, 0.6195, 0.3953], ["Si", 0.0027, 0.2545, 0.3528], ["Si", 0.249, 0.9985, 0.3548], ["Si", 0.9979, 0.7528, 0.3528], ["Si", 0.2511, 0.4988, 0.3528], ["Si", 0.4938, 0.245, 0.3532], ["Si", 0.7523, 0.9989, 0.3534], ["Si", 0.5018, 0.7548, 0.353], ["Si", 0.7532, 0.4991, 0.3509], ["Si", 0.125, 0.125, 0.3082], ["Si", 0.375, 0.375, 0.3082], ["Si", 0.125, 0.625, 0.3082], ["Si", 0.375, 0.875, 0.3082], ["Si", 0.625, 0.125, 0.3082], ["Si", 0.875, 0.375, 0.3082], ["Si", 0.625, 0.625, 0.3082], ["Si", 0.875, 0.875, 0.3082], ["Si", 0.0, 0.0, 0.2642], ["Si", 0.25, 0.25, 0.2642], ["Si", 0.0, 0.5, 0.2642], ["Si", 0.25, 0.75, 0.2642], ["Si", 0.5, 0.0, 0.2642], ["Si", 0.75, 0.25, 0.2642], ["Si", 0.5, 0.5, 0.2642], ["Si", 0.75, 0.75, 0.2642], ["Si", 0.125, 0.375, 0.2201], ["Si", 0.375, 0.125, 0.2201], ["Si", 0.125, 0.875, 0.2201], ["Si", 0.375, 0.625, 0.2201], ["Si", 0.625, 0.375, 0.2201], ["Si", 0.875, 0.125, 0.2201], ["Si", 0.625, 0.875, 0.2201], ["Si", 0.875, 0.625, 0.2201], ["Si", 0.0, 0.25, 0.1761], ["Si", 0.25, 0.0, 0.1761], ["Si", 0.0, 0.75, 0.1761], ["Si", 0.25, 0.5, 0.1761], ["Si", 0.5, 0.25, 0.1761], ["Si", 0.75, 0.0, 0.1761], ["Si", 0.5, 0.75, 0.1761], ["Si", 0.75, 0.5, 0.1761], ["Si", 0.125, 0.125, 0.1321], ["Si", 0.375, 0.375, 0.1321], ["Si", 0.125, 0.625, 0.1321], ["Si", 0.375, 0.875, 0.1321], ["Si", 0.625, 0.125, 0.1321], ["Si", 0.875, 0.375, 0.1321], ["Si", 0.625, 0.625, 0.1321], ["Si", 0.875, 0.875, 0.1321], ["Si", 0.9991, 0.0057, 0.0889], ["Si", 0.2482, 0.2528, 0.0866], ["Si", 0.0005, 0.5009, 0.0882], ["Si", 0.2532, 0.7497, 0.0856], ["Si", 0.5023, 0.9961, 0.0862], ["Si", 0.7489, 0.248, 0.0865], ["Si", 0.5022, 0.4968, 0.0877], ["Si", 0.7449, 0.751, 0.0908], ["Si", 0.1189, 0.3781, 0.0414], ["Si", 0.3736, 0.122, 0.0436], ["Si", 0.125, 0.8846, 0.0452], ["Si", 0.3809, 0.618, 0.042], ["Si", 0.6244, 0.3729, 0.042], ["Si", 0.8755, 0.124, 0.042], ["Si", 0.635, 0.8716, 0.0423], ["Si", 0.8693, 0.6288, 0.049], ["Si", 0.9891, 0.257, 0.994], ["Si", 0.2093, 0.043, 0.0007], ["Si", 0.9615, 0.7881, 0.011], ["Si", 0.2723, 0.4748, 0.9983], ["Si", 0.4794, 0.2624, 0.9987], ["Si", 0.8023, 0.9519, 0.0017], ["Si", 0.5026, 0.7503, 0.9988], ["Si", 0.7785, 0.481, 0.0023], ["O", 0.3503, 0.3439, 0.89], ["Be", 0.6049, 0.571, 0.9327], ["Si", 0.7606, 0.5367, 0.7804], ["O", 0.8239, 0.3673, 0.5527], ["O", 0.4622, 0.443, 0.4729], ["Be", 0.2583, 0.1824, 0.7761], ["Si", 0.1735, 0.6388, 0.596], ["Be", 0.8694, 0.392, 0.5053], ["Be", 0.2714, 0.4199, 0.7864], ["Be", 0.9342, 0.3659, 0.7423], ["Be", 0.9968, 0.7037, 0.8611], ["Be", 0.1153, 0.0371, 0.5674], ["O", 0.3977, 0.1376, 0.7773], ["Be", 0.2431, 0.8217, 0.6596], ["Be", 0.8807, 0.9976, 0.8319], ["O", 0.1415, 0.8552, 0.7557], ["O", 0.3854, 0.844, 0.5546], ["O", 0.127, 0.6254, 0.4536], ["O", 0.9405, 0.8584, 0.6716], ["Be", 0.0555, 0.5566, 0.7035], ["O", 0.0275, 0.6864, 0.8139], ["Be", 0.5588, 0.3805, 0.5628], ["Be", 0.8003, 0.3646, 0.6665], ["O", 0.3658, 0.9347, 0.7359], ["O", 0.9638, 0.4676, 0.4842], ["Si", 0.1535, 0.2582, 0.6143], ["O", 0.2401, 0.9621, 0.6724], ["Be", 0.0156, 0.7529, 0.6543], ["O", 0.8313, 0.8721, 0.5544], ["Be", 0.4669, 0.2303, 0.6538], ["Be", 0.678, 0.2299, 0.6376], ["O", 0.9735, 0.0601, 0.5725], ["O", 0.9768, 0.6251, 0.6694], ["O", 0.5628, 0.7116, 0.9494], ["O", 0.2635, 0.3189, 0.747], ["O", 0.6857, 0.5598, 0.7355], ["O", 0.825, 0.4051, 0.8848], ["Be", 0.8515, 0.8129, 0.7068], ["O", 0.1664, 0.9381, 0.5401], ["O", 0.9226, 0.6282, 0.8951], ["Si", 0.0179, 0.1116, 0.7643], ["O", 0.6588, 0.5665, 0.8805], ["O", 0.4226, 0.4182, 0.5509], ["O", 0.5991, 0.0643, 0.8615], ["O", 0.5242, 0.6742, 0.8146], ["O", 0.1909, 0.1138, 0.6034], ["O", 0.0482, 0.4127, 0.7095], ["Be", 0.5078, 0.3268, 0.9136], ["Be", 0.6248, 0.1185, 0.5584], ["Si", 0.3473, 0.4273, 0.5955], ["Be", 0.1531, 0.0517, 0.6487], ["O", 0.0609, 0.5477, 0.5969], ["Be", 0.3801, 0.9215, 0.9516], ["Be", 0.5323, 0.7841, 0.7813], ["Be", 0.3581, 0.5904, 0.6731], ["Be", 0.6861, 0.4184, 0.861], ["O", 0.3624, 0.3563, 0.9954], ["O", 0.7898, 0.6297, 0.5654], ["O", 0.5124, 0.9388, 0.6683], ["Si", 0.3562, 0.4857, 0.9086], ["Be", 0.881, 0.3338, 0.5982], ["O", 0.6005, 0.3118, 0.8748], ["Be", 0.2152, 0.958, 0.7354], ["O", 0.0063, 0.2637, 0.857], ["Be", 0.8151, 0.0306, 0.9096], ["O", 0.8491, 0.4523, 0.6283], ["O", 0.5549, 0.3118, 0.7465], ["Be", 0.5685, 0.8209, 0.9135], ["O", 0.3528, 0.1061, 0.8797], ["Si", 0.1938, 0.3738, 0.7037], ["O", 0.0169, 0.0797, 0.656], ["O", 0.8127, 0.2199, 0.6273], ["Be", 0.2433, 0.0528, 0.9054], ["O", 0.9205, 0.0367, 0.7336], ["Be", 0.4762, 0.0383, 0.8857], ["O", 0.3298, 0.7342, 0.6821], ["Be", 0.6699, 0.3404, 0.7182], ["O", 0.769, 0.9732, 0.803], ["Be", 0.953, 0.9936, 0.6863], ["Be", 0.7551, 0.5029, 0.585], ["O", 0.7397, 0.5333, 0.9537], ["O", 0.5607, 0.9939, 0.5752], ["O", 0.3058, 0.5675, 0.611], ["O", 0.0828, 0.6257, 0.7446], ["O", 0.3911, 0.8444, 0.9906], ["O", 0.1192, 0.1301, 0.4585], ["Si", 0.0416, 0.7548, 0.7668], ["Be", 0.6596, 0.1847, 0.8759], ["O", 0.7675, 0.9842, 0.9521], ["O", 0.2035, 0.2191, 0.8242], ["O", 0.1066, 0.1457, 0.9903], ["O", 0.4085, 0.4603, 0.7972], ["Si", 0.8744, 0.006, 0.5375], ["Be", 0.4493, 0.2159, 0.7386], ["O", 0.0117, 0.2743, 0.6046], ["O", 0.6131, 0.7812, 0.5376], ["O", 0.8951, 0.9573, 0.8784], ["Be", 0.0417, 0.5472, 0.7892], ["O", 0.1984, 0.6965, 0.5493], ["O", 0.2652, 0.0047, 0.9521], ["Si", 0.9027, 0.279, 0.8946], ["O", 0.6036, 0.2547, 0.5474], ["Si", 0.5169, 0.8922, 0.5385], ["Be", 0.0059, 0.7111, 0.9243], ["Be", 0.3089, 0.2314, 0.8624], ["Be", 0.9587, 0.5418, 0.6297], ["O", 0.7598, 0.6612, 0.8109], ["O", 0.4735, 0.9236, 0.9153], ["O", 0.531, 0.757, 0.7298], ["Be", 0.6395, 0.9678, 0.8268], ["O", 0.2544, 0.5036, 0.6916], ["O", 0.5216, 0.2278, 0.9503], ["O", 0.2838, 0.2846, 0.4899], ["O", 0.2819, 0.8007, 0.4799], ["Be", 0.0828, 0.3182, 0.8155], ["O", 0.0669, 0.7959, 0.8902], ["Be", 0.0841, 0.1351, 0.8489], ["O", 0.934, 0.9991, 0.4892], ["Be", 0.9418, 0.146, 0.6182], ["Be", 0.8225, 0.5363, 0.9084], ["O", 0.7815, 0.296, 0.4817], ["O", 0.1457, 0.7579, 0.6297], ["Be", 0.6015, 0.8734, 0.7015], ["O", 0.1958, 0.2724, 0.6646], ["Be", 0.7409, 0.2563, 0.5305], ["O", 0.4295, 0.3611, 0.6331], ["Be", 0.547, 0.0125, 0.6263], ["O", 0.0187, 0.7143, 0.9709], ["O", 0.7603, 0.1038, 0.5396], ["O", 0.8141, 0.3377, 0.7157], ["O", 0.4174, 0.1585, 0.693], ["O", 0.7984, 0.742, 0.4861], ["Si", 0.6507, 0.6804, 0.8463], ["O", 0.0021, 0.0546, 0.8127], ["O", 0.139, 0.4486, 0.804], ["O", 0.5318, 0.9183, 0.7956], ["O", 0.0006, 0.2586, 0.7707], ["Be", 0.3809, 0.3762, 0.5032], ["O", 0.1182, 0.0447, 0.8854], ["O", 0.6702, 0.4394, 0.8074], ["Be", 0.5385, 0.3992, 0.7857], ["Si", 0.7603, 0.7481, 0.5373], ["O", 0.6462, 0.8087, 0.8711], ["Si", 0.2533, 0.8246, 0.5306], ["O", 0.2264, 0.351, 0.5843], ["O", 0.623, 0.6156, 0.4511], ["O", 0.6473, 0.3466, 0.6668], ["O", 0.9041, 0.801, 0.753], ["O", 0.7974, 0.1692, 0.8912], ["O", 0.5055, 0.9661, 0.493], ["O", 0.7326, 0.8888, 0.7145], ["O", 0.6196, 0.4659, 0.596], ["O", 0.8832, 0.3778, 0.9976], ["Be", 0.5755, 0.617, 0.7126], ["Be", 0.4339, 0.0022, 0.7755], ["Be", 0.4209, 0.5729, 0.8282], ["O", 0.6299, 0.1315, 0.4524], ["Be", 0.3921, 0.0151, 0.6902], ["Be", 0.4019, 0.8057, 0.7145], ["O", 0.2555, 0.5155, 0.9469], ["O", 0.973, 0.2599, 0.9399], ["O", 0.358, 0.586, 0.8709], ["O", 0.4948, 0.4735, 0.9309], ["Be", 0.0337, 0.9308, 0.8873], ["O", 0.1629, 0.0908, 0.7493], ["Be", 0.8145, 0.935, 0.7571], ["O", 0.5043, 0.5594, 0.6751], ["O", 0.9019, 0.4875, 0.7759], ["O", 0.5671, 0.1515, 0.6297], ["Be", 0.5593, 0.4518, 0.6436]]}, "definitions": "The barrier for holes is the channel's valence edge less the insulator's, and that for electrons is the insulator's conduction edge less the channel's. By our own rule, the glass's valence edge passes over one filled level for every 20 anions, which in oxides usually puts it 0.2 to 0.7 eV under the highest, and with nitrogen can put it further. Its conduction edge passes over up to as many empty levels that are spread over fewer than ten atoms.", "run_times": ["r²SCAN and HSE06 on the channel's crystal in our DFT code (8 atoms): 26 s on 16 vCPUs (Intel Xeon).", "melt, quench and vibrations of the glass with PET-MAD, 6 runs (143 atoms): 2,353 to 3,556 s each on 4 vCPUs (AMD EPYC).", "r²SCAN relaxation of the glass in our DFT code, 6 runs (143 atoms): 131 to 321 s each on 16 vCPUs (AMD EPYC, Intel Xeon).", "levels of the glass in our DFT code, once with HSE06 and twice with dielectric-dependent PBE0, 6 runs (143 atoms): 154 to 404 s each on 16 vCPUs (AMD EPYC, Intel Xeon).", "melt and quench of the insulator on the channel with PET-MAD, 10 runs (258 atoms): 730 to 1,785 s each on 16 vCPUs (AMD EPYC, Intel Xeon).", "r²SCAN relaxation of the stack in our DFT code, 10 runs (258 atoms): 112 to 504 s each on 16 vCPUs (AMD EPYC, Intel Xeon)."]}